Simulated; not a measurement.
{"formula": "Sr3Al3Ge2SbO14", "space_group": "P321", "property": "Seebeck coefficient against doping and temperature", "of": {"carriers": "electrons"}, "method": {"name": "Boltzmann equation at a constant relaxation time, on r²SCAN's bands with spin–orbit coupling", "program": "The DFT code and BoltzTraP2 26.3.1"}, "notes": ["BoltzTraP2 interpolated the bands from 42 k-points that symmetry leaves distinct, and misses further points near the edges by about 4 meV.", "Each mass is that of one parabolic band with as many electrons and the same conductivity or Seebeck coefficient.", "The values without an axis are for grains of all orientations side by side.", "While one sign of carrier conducts, the coefficient depends on how the relaxation time changes with energy, and not on its length. The second set of values has scattering in proportion to the density of states, which in doped crystals missed measurements by more, nearly always falling short, and sometimes had the wrong sign.", "The highest power factor is sought among the dopings of 10¹⁷ to 10²¹ per cm³ that give the coefficient the carriers' own sign, and leave the Fermi level within 0.5 eV of the gap.", "Doping only moves the Fermi level in the static crystal's bands, which is crude at 10²¹ per cm³. Phonon drag and polarons are left out, and whether the crystal can be so doped or so heated isn't calculated.", "The remaining notes are on the crystal's structure and ground state.", "The gap in r²SCAN is typically 20 to 30% too narrow, by our tests."], "caution": "Some of these results are doubtful; see the notes after them.", "values": {"net_doping_per_cm3": [1e+18, 1e+19, 1e+20, 1e+21], "seebeck_coefficient_microvolt_per_K": {"300 K": [-387, -198, -61, null], "600 K": [-478, -283, -114, null], "900 K": [-533, -336, -155, null]}, "seebeck_coefficient_with_scattering_by_density_of_states_microvolt_per_K": {"300 K": [-337, -155, -37, null], "600 K": [-427, -234, -76, null], "900 K": [-480, -284, -110, null]}, "seebeck_coefficient_by_axis_microvolt_per_K": {"a": {"300 K": [-387, -198, -61, null], "600 K": [-478, -283, -114, null], "900 K": [-532, -336, -155, null]}, "c": {"300 K": [-388, -199, -62, null], "600 K": [-479, -284, -115, null], "900 K": [-533, -337, -155, null]}}, "conductivity_over_relaxation_time_1e18_per_ohm_m_s": {"300 K": [0.063, 0.62, 5.8, null], "600 K": [0.06, 0.6, 5.7, null], "900 K": [0.058, 0.58, 5.5, null]}, "conductivity_over_relaxation_time_by_axis_1e18_per_ohm_m_s": {"a": {"300 K": [0.062, 0.62, 5.7, null], "600 K": [0.06, 0.59, 5.6, null], "900 K": [0.057, 0.57, 5.5, null]}, "c": {"300 K": [0.063, 0.63, 6.0, null], "600 K": [0.061, 0.61, 5.8, null], "900 K": [0.059, 0.59, 5.7, null]}}, "fermi_level_above_the_conduction_band_bottom_eV": {"300 K": [-0.05, 0.02, 0.17, null], "600 K": [-0.16, -0.03, 0.15, null], "900 K": [-0.29, -0.1, 0.13, null]}, "conductivity_mass_in_electron_masses": {"300 K": [0.45, 0.45, 0.48, null], "600 K": [0.47, 0.47, 0.5, null], "900 K": [0.49, 0.49, 0.51, null]}, "seebeck_mass_in_electron_masses": {"300 K": [0.44, 0.44, 0.45, null], "600 K": [0.44, 0.45, 0.46, null], "900 K": [0.45, 0.45, 0.46, null]}, "highest_power_factor_over_relaxation_time_1e10_W_per_m_K2_s": {"300 K": 2.7, "600 K": 7.5, "900 K": 13}, "doping_at_that_power_factor_per_cm3": {"300 K": 3e+19, "600 K": 7e+19, "900 K": 1e+20}, "seebeck_coefficient_at_that_power_factor_microvolt_per_K": {"300 K": -130, "600 K": -136, "900 K": -135}, "gap_of_these_bands_eV": 4.35}, "structure": {"cell": {"a": 8.311, "c": 5.051}, "sites": [["Sr", "3e", 0.4259, 0, 0], ["Al", "3f", 0.7512, 0, 0.5], ["Ge", "2d", "1/3", "2/3", 0.4771], ["Sb", "1a", 0, 0, 0], ["O", "2d", "1/3", "2/3", 0.8167], ["O", "6g", 0.0968, 0.2195, 0.7633], ["O", "6g", 0.1586, 0.6998, 0.334]], "relaxed_in": "r²SCAN", "starting_structure": "a calculated one from the Materials Cloud three-dimensional crystals database, as copied in the data set Massive Atomic Diversity"}, "ground_state": {"method": "r²SCAN", "program": "dft", "energy_above_hull_meV_per_atom": 0, "magnetic_order": "none"}, "notes_on_the_results": {"notes": ["The bands have a gap of 4.35 eV, against a gap of 4.36 eV without spin–orbit coupling.", "Within 0.3 eV of their bottom, the conduction bands have minima at Γ (one valley).", "A null Seebeck coefficient at one doping is where the Fermi level would lie over 0.5 eV beyond the gap, which wasn't calculated."], "on_the_method": {"known_error": "In our only tests with gaps over 1 eV in r²SCAN, on three oxides and TiCoSb, whose gaps reach 2.2 eV, it fell short of all 14 measured coefficients, typically by a third."}}, "run_times": {"this_property": ["r²SCAN+SOC single point with band energies, 3 runs (23 atoms, 36 k-points): from 20 s (bands at 3 k-points) to 68 s (bands at 52 k-points) on 16 vCPUs (AMD EPYC), summing to 2.2 min.", "BoltzTraP2, band interpolation and Boltzmann transport (23 atoms, 32 bands, 42 irreducible k-points): 8 s on 4 vCPUs (AMD EPYC).", "BoltzTraP2, band interpolation and search for valleys (23 atoms, 32 bands, 42 irreducible k-points): 3 s on 4 vCPUs (AMD EPYC).", "Together these used 36 vCPU-minutes."]}}